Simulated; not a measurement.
{"material": "amorphous SiO₂/largely crystalline HfO₂ with an oxide layer of 75% Ti and 25% Sn", "family": "dipole layers between amorphous silica and largely crystalline hafnia", "design": {"dopant": "Sn", "codopant": "Ti", "share": 75}, "added_cations_1e14_per_cm2": {"Sn": 1.81, "Ti": 5.44}, "method": "Learned potentials made this structure. NEP89 quenched the two films, and PET-MAD relaxed them, and then, with every mass set to 25 u, melted the middle of the stack at 5000 K, held it at 3200 K for 4.5 ps, cooled it to 1400 K in 9 ps and then to 100 K, and relaxed it. r²SCAN at 500 eV (PAW, Γ point, dipole correction) then relaxed it for up to 12 steps, towards 0.12 eV/Å. Atoms tagged 0 stayed where the potentials put them, and those tagged 2 moved as one body. The undoped stacks' and crystalline oxides' values were calculated beforehand in the DFT code, with the same PAW files. A threshold shift is the vacuum step of a blank, which is the same stack with a layer of HfO₂, less this stack's.", "check_against_measurements": "This method missed its check: for six elements, differences between mean shifts were 0.32 V off, where 0.25 was allowed and predicting no change gives 0.44. That supports a large change's direction, and not its size. The other quantities are unchecked. No measured shift was compared for Sn. Measured with Ti alone, in other stacks: about +0.25 V for 1 nm of its oxide (Maeng et al., Applied Physics Letters 96, 082905, 2010).", "limits": "There is no silicon channel, gate metal or fixed charge, and the layer was put at the interface by hand. The potentials have no explicit long-range electrostatics. PET-MAD's energies favour large dipoles more than r²SCAN's do, so it probably exaggerates differences between layers. The slab's free faces can set its gap. The melt's height is fixed by an assumed volume for each oxide, which the added thickness mostly repeats.", "note": "This is one small glass. Its step scatters from glass to glass by 0.6 to 1.2 V, depending on the layer, so only the mean of many is a prediction. A state's shares are as the DFT code divides it among the atoms, and another division would give other shares.", "zero_of_the_shifts": "The blank only adds HfO₂ to HfO₂, which should shift nothing, yet its vacuum step lies 0.26 ± 0.05 V from that of the stack with no layer, for an unknown cause. So the zero of these shifts is unsure by about that much, and those from the blank were mostly more negative than the measured ones. This layer's mean shift is negative from the blank and positive from the stack with no layer, so the calculation doesn't show which way it moves a threshold.", "threshold_shift_of_all_cells_V": {"mean": -0.15, "standard_error": 0.065, "cells": 123, "mean_from_the_stack_with_no_layer": 0.126}, "r2SCAN": {"vacuum_step_hafnia_less_silica_eV": -2.241, "slab_gap_eV": 3.059, "highest_filled_state_shares": {"Si": 0.03, "O": 0.96, "Hf": 0.0, "Ti": 0.0, "Sn": 0.0}, "lowest_empty_state_shares": {"Si": 0.0, "O": 0.18, "Hf": 0.03, "Ti": 0.8, "Sn": 0.0}, "threshold_shift_V": 0.64, "largest_force_left_eV_per_angstrom": 0.098, "dopants": {"Sn": {"effective_coordination_number": 4.0, "oxygen_bond_angstrom": 1.956, "share_of_its_oxygens_on_Si": 0.75, "share_of_its_oxygens_on_Hf": 0.12}, "Ti": {"effective_coordination_number": 4.33, "oxygen_bond_angstrom": 1.862, "share_of_its_oxygens_on_Si": 0.26, "share_of_its_oxygens_on_Hf": 0.61}}, "Si_O_Si_bridges": 40, "oxygens_on_one_Si": 16, "O_O_bonds": 0}, "structure_from_the_learned_potentials": {"cell_angstrom": [10.5, 10.5, 29.0], "elements": "Si Si Si Si O Si O O O O O O O O Si O Si O O O O Si Si O Si O Si Si O Si O Si O O Si O O Si Si O Si O O O Si O Si O O O O O O O O Si O O O Si O O O O O O Si O O O Si O O O O Hf Hf Hf O O Hf O Hf O Hf O O Hf O O Hf Hf O O Hf Hf O O Hf Hf O O O O Hf O O Hf O Hf O O Hf O O O O O O O Hf O O O O Hf Hf O O O O O Hf Hf O O O O O O O O Hf Hf O O Ti Ti O O O O O O Ti Ti O O Sn O O O O O Ti O Sn Ti", "tags": "101101010100101010011001100100000010100100011100110111110010110101011110122222222111122111122121111111221112212121212212111211212211122212122222111111111111111111111111", "positions_angstrom": [[3.411, 9.898, 11.867], [0.029, 0.477, 6.259], [3.356, 2.575, 16.078], [1.498, 0.881, 9.946], [0.359, 4.674, 5.62], [10.274, 1.528, 12.152], [9.82, 3.483, 7.642], [9.583, 0.05, 12.118], [0.684, 6.24, 7.829], [6.99, 0.418, 11.6], [0.181, 1.954, 5.607], [3.672, 9.9, 7.911], [10.121, 7.407, 10.102], [10.15, 7.222, 5.631], [4.485, 3.906, 9.59], [7.643, 7.976, 5.709], [10.347, 6.066, 9.197], [6.54, 6.491, 7.507], [8.519, 3.264, 5.339], [4.344, 9.477, 10.627], [0.136, 7.454, 12.664], [5.299, 6.483, 8.519], [2.772, 0.63, 7.31], [3.101, 3.942, 15.25], [8.277, 9.97, 11.401], [7.267, 3.893, 7.561], [9.726, 9.904, 8.78], [1.85, 4.86, 11.135], [4.418, 3.445, 8.01], [9.18, 8.419, 6.135], [9.658, 9.838, 5.46], [4.358, 3.107, 6.44], [4.987, 6.878, 5.428], [2.139, 1.494, 8.538], [6.366, 1.413, 16.212], [1.559, 10.446, 6.467], [0.837, 1.305, 13.339], [0.732, 6.16, 6.199], [6.57, 6.749, 5.918], [5.896, 0.255, 8.843], [3.713, 6.039, 6.091], [9.44, 8.628, 7.754], [3.912, 6.239, 7.695], [5.302, 2.801, 10.43], [4.806, 9.565, 9.076], [2.296, 6.417, 11.37], [8.556, 4.02, 8.516], [9.779, 0.637, 7.704], [4.3, 10.15, 13.204], [8.79, 5.816, 11.677], [2.232, 6.563, 5.698], [0.436, 1.869, 10.691], [5.312, 5.336, 9.648], [8.252, 8.389, 11.749], [8.17, 2.977, 9.725], [9.446, 7.285, 11.593], [7.074, 5.351, 5.268], [8.817, 5.601, 8.839], [3.066, 2.88, 17.698], [9.993, 3.36, 6.031], [0.577, 4.93, 10.104], [2.567, 0.594, 11.132], [3.708, 4.437, 5.743], [0.667, 10.005, 9.542], [3.584, 1.677, 6.351], [1.37, 4.303, 12.596], [7.146, 3.866, 5.937], [3.048, 4.085, 10.34], [5.328, 8.045, 8.945], [8.489, 10.148, 9.771], [1.775, 7.313, 12.634], [5.812, 2.971, 5.706], [5.931, 3.305, 18.158], [0.696, 6.705, 23.679], [7.699, 6.704, 23.672], [4.199, 0.086, 22.201], [5.948, 2.75, 23.302], [7.698, 0.088, 22.203], [5.948, 4.221, 21.909], [9.451, 6.749, 21.716], [9.448, 2.75, 23.308], [9.359, 0.197, 18.219], [4.02, 9.477, 18.175], [7.605, 0.318, 20.039], [0.707, 9.564, 18.109], [5.95, 6.748, 21.716], [9.449, 4.221, 21.918], [1.403, 4.821, 14.61], [8.534, 7.264, 14.865], [4.155, 5.659, 20.147], [5.948, 7.167, 19.637], [7.699, 5.336, 22.199], [7.694, 3.898, 23.729], [0.691, 5.645, 20.071], [0.699, 5.338, 22.204], [7.582, 4.471, 18.36], [4.157, 8.114, 19.756], [0.805, 2.881, 19.406], [0.694, 4.445, 18.117], [2.506, 1.675, 19.564], [2.484, 5.446, 18.18], [7.758, 2.883, 19.844], [2.445, 1.501, 21.719], [2.447, 9.474, 21.918], [9.482, 1.727, 19.547], [7.801, 8.235, 19.902], [0.7, 0.426, 20.045], [0.696, 0.088, 22.205], [5.95, 1.498, 21.719], [4.258, 4.408, 18.585], [2.445, 6.752, 21.721], [9.758, 4.215, 14.518], [4.198, 5.336, 22.2], [9.917, 1.327, 15.612], [4.2, 6.703, 23.675], [9.238, 8.188, 17.782], [9.447, 9.472, 21.913], [4.199, 3.895, 23.727], [4.322, 0.371, 19.842], [5.949, 9.47, 21.912], [5.995, 1.802, 19.588], [6.51, 0.135, 15.213], [0.62, 8.182, 19.695], [0.698, 1.455, 23.68], [7.771, 5.522, 16.473], [9.49, 7.021, 19.673], [2.448, 2.75, 23.305], [9.237, 3.155, 17.876], [7.697, 9.146, 23.729], [0.695, 9.148, 23.73], [2.402, 8.261, 17.997], [0.709, 3.601, 16.337], [2.392, 6.965, 19.591], [2.447, 8.0, 23.306], [4.199, 9.145, 23.729], [0.698, 3.898, 23.732], [6.093, 8.744, 18.202], [7.698, 1.455, 23.678], [5.757, 7.704, 14.699], [4.198, 1.453, 23.674], [2.448, 4.222, 21.916], [9.448, 1.501, 21.722], [5.949, 7.998, 23.302], [9.447, 7.999, 23.302], [4.2, 9.545, 16.188], [0.456, 6.15, 16.102], [7.738, 9.588, 18.582], [0.946, 0.532, 15.031], [2.402, 1.371, 15.606], [2.378, 0.284, 18.134], [6.965, 5.023, 13.711], [0.732, 9.571, 16.087], [7.526, 2.524, 15.926], [6.46, 0.779, 17.775], [9.356, 6.763, 16.448], [9.369, 2.937, 15.948], [2.162, 6.562, 14.005], [9.026, 2.549, 12.382], [8.633, 4.356, 12.912], [9.506, 5.639, 18.19], [2.339, 8.798, 12.395], [7.671, 5.662, 20.023], [4.895, 2.074, 15.968], [5.797, 5.793, 18.191], [6.983, 6.367, 14.917], [4.183, 2.92, 19.972], [6.76, 1.585, 10.005], [5.171, 9.469, 14.719]]}, "structure_after_r2SCAN": {"cell_angstrom": [10.5, 10.5, 29.0], "elements": "Si Si Si Si O Si O O O O O O O O Si O Si O O O O Si Si O Si O Si Si O Si O Si O O Si O O Si Si O Si O O O Si O Si O O O O O O O O Si O O O Si O O O O O O Si O O O Si O O O O Hf Hf Hf O O Hf O Hf O Hf O O Hf O O Hf Hf O O Hf Hf O O Hf Hf O O O O Hf O O Hf O Hf O O Hf O O O O O O O Hf O O O O Hf Hf O O O O O Hf Hf O O O O O O O O Hf Hf O O Ti Ti O O O O O O Ti Ti O O Sn O O O O O Ti O Sn Ti", "tags": "101101010100101010011001100100000010100100011100110111110010110101011110122222222111122111122121111111221112212121212212111211212211122212122222111111111111111111111111", "positions_angstrom": [[3.514, 10.231, 11.769], [0.029, 0.477, 6.259], [3.598, 3.248, 15.932], [1.44, 0.98, 9.926], [0.359, 4.674, 5.62], [10.234, 1.752, 12.099], [9.82, 3.483, 7.642], [9.551, 0.277, 12.152], [0.684, 6.24, 7.829], [6.987, 0.511, 11.574], [0.181, 1.954, 5.607], [3.672, 9.9, 7.911], [10.1, 7.525, 10.002], [10.15, 7.222, 5.631], [4.499, 3.925, 9.572], [7.643, 7.976, 5.709], [10.331, 6.123, 9.185], [6.54, 6.491, 7.507], [8.519, 3.264, 5.339], [4.495, 9.798, 10.577], [0.288, 7.683, 12.507], [5.299, 6.483, 8.519], [2.772, 0.63, 7.31], [3.332, 4.615, 15.129], [8.306, 10.102, 11.412], [7.267, 3.893, 7.561], [9.726, 9.904, 8.78], [1.951, 5.073, 11.081], [4.418, 3.445, 8.01], [9.18, 8.419, 6.135], [9.658, 9.838, 5.46], [4.358, 3.107, 6.44], [4.987, 6.878, 5.428], [2.139, 1.494, 8.538], [6.597, 2.108, 16.005], [1.559, 10.446, 6.467], [0.897, 1.599, 13.203], [0.732, 6.16, 6.199], [6.57, 6.749, 5.918], [6.004, 0.249, 8.679], [3.713, 6.039, 6.091], [9.44, 8.628, 7.754], [3.912, 6.239, 7.695], [5.262, 2.773, 10.406], [4.867, 9.611, 9.012], [2.42, 6.638, 11.222], [8.556, 4.02, 8.516], [9.779, 0.637, 7.704], [4.337, 10.622, 13.112], [8.926, 5.972, 11.65], [2.232, 6.563, 5.698], [0.356, 1.994, 10.608], [5.368, 5.327, 9.635], [8.33, 8.529, 11.79], [8.158, 2.975, 9.72], [9.531, 7.451, 11.532], [7.074, 5.351, 5.268], [8.817, 5.601, 8.839], [3.358, 3.579, 17.546], [9.993, 3.36, 6.031], [0.619, 5.074, 10.14], [2.574, 0.845, 11.065], [3.708, 4.437, 5.743], [0.647, 10.065, 9.588], [3.584, 1.677, 6.351], [1.56, 4.604, 12.592], [7.146, 3.866, 5.937], [3.078, 4.198, 10.307], [5.281, 8.044, 9.002], [8.507, 10.19, 9.781], [1.926, 7.602, 12.445], [5.812, 2.971, 5.706], [6.136, 4.128, 17.969], [0.885, 7.61, 23.526], [7.888, 7.61, 23.518], [4.388, 0.991, 22.048], [6.137, 3.656, 23.148], [7.887, 0.993, 22.05], [6.137, 5.126, 21.756], [9.639, 7.655, 21.563], [9.636, 3.655, 23.155], [9.564, 1.018, 18.12], [4.201, 10.296, 18.049], [7.787, 1.203, 19.89], [0.893, 10.375, 17.998], [6.138, 7.654, 21.563], [9.638, 5.127, 21.764], [1.579, 5.32, 14.486], [8.808, 7.948, 14.658], [4.342, 6.519, 19.977], [6.132, 8.023, 19.49], [7.888, 6.241, 22.045], [7.883, 4.803, 23.576], [0.869, 6.511, 19.904], [0.888, 6.243, 22.051], [7.754, 5.324, 18.245], [4.341, 8.974, 19.636], [1.003, 3.742, 19.207], [0.842, 5.324, 17.909], [2.696, 2.532, 19.389], [2.667, 6.226, 18.03], [7.937, 3.766, 19.71], [2.634, 2.407, 21.566], [2.636, 10.379, 21.764], [9.688, 2.595, 19.406], [7.992, 9.121, 19.785], [0.895, 1.312, 19.909], [0.885, 0.993, 22.051], [6.139, 2.404, 21.565], [4.451, 5.228, 18.412], [2.633, 7.658, 21.567], [9.912, 4.747, 14.422], [4.387, 6.242, 22.047], [10.237, 1.932, 15.607], [4.389, 7.608, 23.521], [9.394, 8.997, 17.634], [9.636, 10.378, 21.759], [4.388, 4.801, 23.574], [4.523, 1.247, 19.665], [6.138, 10.376, 21.759], [6.188, 2.658, 19.414], [6.7, 0.802, 15.038], [0.802, 9.038, 19.563], [0.886, 2.361, 23.526], [7.937, 6.373, 16.334], [9.663, 7.885, 19.522], [2.637, 3.655, 23.151], [9.386, 3.972, 17.734], [7.886, 10.052, 23.576], [0.884, 10.053, 23.576], [2.602, 9.059, 17.871], [0.947, 4.223, 16.265], [2.59, 7.779, 19.437], [2.636, 8.906, 23.152], [4.388, 10.05, 23.575], [0.887, 4.804, 23.578], [6.278, 9.58, 18.084], [7.887, 2.361, 23.525], [5.988, 8.379, 14.581], [4.386, 2.359, 23.52], [2.637, 5.128, 21.762], [9.636, 2.406, 21.569], [6.137, 8.904, 23.148], [9.636, 8.905, 23.149], [4.4, 10.25, 16.063], [0.59, 6.731, 16.034], [7.928, 10.438, 18.453], [1.204, 1.104, 14.932], [2.644, 2.057, 15.412], [2.55, 1.084, 17.998], [7.079, 5.563, 13.702], [0.952, 10.167, 15.994], [7.782, 3.172, 15.661], [6.701, 1.584, 17.601], [9.545, 7.55, 16.292], [9.628, 3.539, 15.876], [2.354, 7.006, 13.872], [9.047, 2.814, 12.436], [8.612, 4.612, 12.951], [9.639, 6.47, 18.072], [2.502, 9.064, 12.217], [7.849, 6.55, 19.889], [5.138, 2.775, 15.775], [5.995, 6.62, 18.065], [7.233, 7.067, 14.718], [4.38, 3.8, 19.831], [6.732, 1.595, 9.923], [5.351, 10.118, 14.59]]}, "run_times": ["melt and quench of 2 cells with the learned potential PET-MAD, 64 runs (168 atoms): 2,200 to 5,316 s each on 4 vCPUs (AMD EPYC, Intel Xeon).", "r²SCAN relaxation, 128 runs (168 atoms): 105 to 1,274 s each on 16 vCPUs (AMD EPYC, Intel Xeon).", "HSE06 single point, 4 runs (168 atoms): 670 to 1,073 s each on 16 vCPUs (AMD EPYC, Intel Xeon)."]}